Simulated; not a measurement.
{"title": "Selective deposition: the packing of a layer of Si(nPr)(OMe)₃ [trimethoxy(propyl)silane] on amorphous HfO₂ with 6.7 OH per nm²", "series": [{"series": "Selective deposition: a layer of Si(nPr)(OMe)₃ [trimethoxy(propyl)silane] on each surface", "what_changes": "the surface"}, {"series": "Selective deposition: a layer of each inhibitor on amorphous HfO₂ with 6.7 OH per nm²", "what_changes": "the inhibitor"}], "layer": "a layer of SiC₅H₁₃O₂ from Si(nPr)(OMe)₃, held by Si–O bonds, in place of some of the face's H", "equation": "Si(nPr)(OMe)₃ + H* → SiC₅H₁₃O₂* + CH₄O", "notation": "A star marks what is bound to the surface.", "method": {"slab": "The slab was cut from a glass that the learned potential PET-MAD-S 1.6 quenched from the melt, and that r²SCAN+rVV10 relaxed to zero stress. Its lower part is held, and carries three split water molecules. That potential placed the water, and annealed the slab, and r²SCAN+rVV10 then chose among several forms. For this record DFT relaxed all but the 49 held atoms of the slab's 105 (Hf₂₈H₁₄O₆₃), in a periodic cell of 11.05 by 10.82 Å at 92° (1.19 nm²) that is 32.5 Å high.", "dft": "Plane-wave PAW DFT, with a cutoff of 540 eV (around which the plane waves fade out), the Γ point alone, Gaussian smearing of 0.01 eV and a dipole correction. Each gas is one molecule in a box, at the same cutoff. Structures were converged on r²SCAN+rVV10's own forces, nearly always to 0.04 eV/Å, and to 0.1 unless a doubt says otherwise, by our optimiser, in which a learned potential only chooses the next point. Each energy is then a single point with a search for lower electronic states, magnetic ones included. The values in HSE06-D3(BJ), optB88-vdW, rev-vdW-DF2 and ωB97M-V are such single points on r²SCAN+rVV10's structures, and not those methods' own minima or saddles.", "form": "Its form is the product of a first reaction on the clean face: exchange of its OMe with the face's O–H. Our rule on r²SCAN+rVV10's rates picked it as the likeliest to last, of the forms that were calculated.", "search": "Molecules were added one at a time, from 333 starts in all, which the potential PET-MAD (PET-MAD-S 1.6, learned from r²SCAN without spin), with D3(BJ) added, relaxed and ranked. In that search each took the lowest site that was left, and the earlier ones kept theirs, though DFT may have preferred other sites at each coverage. The best were also annealed from 450 K with a second learned potential. At each listed coverage DFT took a few steps from the best few of each search, and relaxed the lowest. A lower packing may exist."}, "known_errors": ["This method's transition states missed our check against measurements: r²SCAN+rVV10 put 18 of 19, mostly of small molecules on silicon and metals, lower against the gas than experiments do, and was off by 0.38 eV on average (76% of their mean size, or 3.7 decades in a rate at 250 °C), and rev-vdW-DF2 by 0.30 eV (59%). A second check judged r²SCAN+rVV10's mean errors by pass marks that we fixed beforehand. Its measurements are mostly of small molecules, and its desorptions mostly of weakly bound ones, near 200 K. The 55 free-energy barriers to desorption from metals were 22% off, mostly too high, which passes, but is no better than guessing one value for all (rev-vdW-DF2 was 30% off, mostly too low, and misses). Without Au and Ag r²SCAN+rVV10's error is 32%, which would miss. The 31 on bare oxides and graphite were 18% off, which passes (rev-vdW-DF2 was 29% off, and misses). The 20 prefactors of desorption were 1.5 decades off, mostly too high, which only just passes, but is no better than guessing one value for all. The 16 free-energy barriers to a first reaction on metals were 26% off, mostly too low, which misses (rev-vdW-DF2 was 26% off, mostly too low, and misses). The 14 free-energy barriers to a layer's decomposition on metals were 51% off, mostly too high, which misses, and is no better than guessing one value for all (rev-vdW-DF2 was 50% off, and misses). The worst was four times too high, in a perfect layer that left its fragments no free site, and 3 more layers gave no value. The 10 chances that a precursor reacts at a collision were 4.2 decades off, too high in 8, which misses, and is no better than guessing one value for all (rev-vdW-DF2 was 4.0 decades off, too high in 8, and misses). About half of those references are our estimates from the dose that saturates a face, whereas the calculation is for its best site. The 12 chances that H₂ or CH₄ reacts at a collision with a metal were 1.6 decades off, too high in 12, which passes (rev-vdW-DF2 was 1.0 decades off, too high in 10, and passes). The 43 full layers' densities were 27% off, which misses. On metals the outcome was right for 42 of 43 molecules that react on heating, and 18 of 27 that leave whole, which misses. Another 5 of its slowest cases hadn't ended. No rate was checked for a precursor of Mo, Ru or Hf, on a native oxide, or for any precursor on a layer.", "Of 30 random early layers that were searched again, twice as hard and from another seed, 28 (nine on conductors) were compared in r²SCAN+rVV10, as the other two had since been given another form. The full layer's count changed in 10 (36%), by one molecule in seven and by two in three, so its density is rough. At the same coverage the mean energy of adding moved by 0.05 eV on average (4% of its mean size), either way. The first molecule's moved by over 0.1 eV in five, and by 0.69 eV (32%) at most.", "This is one patch of 1.2 nm² of one glass, whose sites differ from each other and from other patches'.", "Every molecule takes one form, that of the first on the clean face, and counts only if it lies about as close to the face as that. Later reactions, such as further bonds to the face or cross-links, are left out, as are the barriers to adding each molecule. The cell holds a whole number of molecules, so the density comes in steps of 0.84 per nm². A real layer has disorder and gaps that so small a cell can't show.", "Energies are electronic ones, extrapolated to no smearing, with no zero-point, thermal or entropy terms and no spin–orbit coupling. They hold for this slab and coverage, and the slab's size wasn't varied for this case.", "These are calculated steps on ideal slabs, and no forecast of whether or where a film grows, even where the methods agree. A rule that we built on such steps called 22 of 50 published cases of selective deposition rightly (44%), where always saying “no selectivity” gets 25."], "coverages": {"about": "An energy of adding is the equation's, for each molecule that was added since the row before, and is negative where that is favourable. Heights are those of each molecule's top atom above the clean face's four highest heavy atoms. The hidden share and the widest opening (a circle's diameter) are of the molecules' van der Waals spheres, seen from straight above. The spacing is the mean distance to the nearest molecule's foot. Charges are Bader's, for each molecule's largest fragment. All but the energies are r²SCAN+rVV10's.", "in_order": [{"molecules": 0, "per_nm2": 0.0, "protons_on_the_face": {"O–H": 8}, "dipole_e_Å": 0.45, "levels_from_the_vacuum_eV": {"highest_filled": -5.68, "lowest_empty": -1.4}}, {"molecules": 1, "per_nm2": 0.8, "energy_of_adding_eV": {"r²SCAN+rVV10": -0.99, "rev-vdW-DF2": -0.85, "optB88-vdW": -1.1, "HSE06-D3(BJ)": -1.19, "ωB97M-V": -1.07}, "bonds_to_the_face": {"Si–O": {"for_each_molecule": 1.0, "mean_Å": 1.61}, "O–Hf": {"for_each_molecule": 1.0, "mean_Å": 2.38}}, "hydrogen_bonds": {"the face's O–H to its O": {"for_each_molecule": 1.0, "mean_Å": 2.28}}, "heights_Å": [3.0], "spacing_Å": 10.8, "hidden_share": 0.42, "widest_opening_Å": 6.3, "charge_e": 0.85, "protons_on_the_face": {"O–H": 7}, "dipole_e_Å": 0.58, "levels_from_the_vacuum_eV": {"highest_filled": -5.46, "lowest_empty": -1.18}}, {"molecules": 2, "per_nm2": 1.7, "bonds_to_the_face": {"Si–O": {"for_each_molecule": 1.0, "mean_Å": 1.6}, "O–Hf": {"for_each_molecule": 1.0, "mean_Å": 2.48}}, "hydrogen_bonds": {"the face's O–H to its O": {"for_each_molecule": 1.0, "mean_Å": 1.85}}, "heights_Å": [3.2, 4.5], "spacing_Å": 6.3, "hidden_share": 0.75, "widest_opening_Å": 4.1, "charge_e": 0.83, "protons_on_the_face": {"O–H": 6}, "dipole_e_Å": 0.9, "levels_from_the_vacuum_eV": {"highest_filled": -4.99, "lowest_empty": -0.7}}, {"molecules": 3, "per_nm2": 2.5, "is": "the full layer", "bonds_to_the_face": {"Si–O": {"for_each_molecule": 1.0, "mean_Å": 1.61}, "O–Hf": {"for_each_molecule": 0.7, "mean_Å": 2.52}}, "hydrogen_bonds": {"the face's O–H to its O": {"for_each_molecule": 0.7, "mean_Å": 1.82}}, "heights_Å": [3.2, 5.1, 5.2], "spacing_Å": 4.9, "hidden_share": 0.96, "widest_opening_Å": 1.4, "charge_e": 0.82, "protons_on_the_face": {"O–H": 5}, "dipole_e_Å": 0.82, "levels_from_the_vacuum_eV": {"highest_filled": -5.12, "lowest_empty": -0.83}}, {"molecules": 4, "per_nm2": 3.3, "is": "one more than the full layer", "bonds_to_the_face": {"Si–O": {"for_each_molecule": 1.2, "mean_Å": 1.67}, "O–Hf": {"for_each_molecule": 0.8, "mean_Å": 2.49}}, "hydrogen_bonds": {"the face's O–H to its O": {"for_each_molecule": 0.8, "mean_Å": 1.99}}, "heights_Å": [4.4, 4.8, 5.2, 6.4], "spacing_Å": 5.1, "hidden_share": 1.0, "widest_opening_Å": 0.4, "charge_e": 0.83, "protons_on_the_face": {"O–H": 4}, "dipole_e_Å": 1.03, "levels_from_the_vacuum_eV": {"highest_filled": -4.94, "lowest_empty": -0.51}}]}, "full_layer": {"criterion": "By our own criterion the layer is full once further molecules would each gain over 0.6 eV less than the first, on average. That is, roughly and within bounds of our own, how much more weakly a molecule could bind and still be taken up and stay at 200 °C.", "molecules": 3, "per_nm2": 2.5, "count_by_each_method_among_the_listed_coverages": {"r²SCAN+rVV10": 3, "rev-vdW-DF2": 3, "optB88-vdW": 3, "HSE06-D3(BJ)": 3, "ωB97M-V": 3}}, "values": [{"quantity": "the energy of adding the first molecule", "eV": {"r²SCAN+rVV10": -0.99, "rev-vdW-DF2": -0.85, "optB88-vdW": -1.1, "HSE06-D3(BJ)": -1.19, "ωB97M-V": -1.07}, "agreement": "The slab's 5 methods with dispersion agree on the sign, and span 0.34 eV, or 34% of r²SCAN+rVV10's value."}, {"quantity": "the mean energy of adding a molecule, up to the full layer", "eV": {"r²SCAN+rVV10": -0.87, "rev-vdW-DF2": -0.71, "optB88-vdW": -0.98, "HSE06-D3(BJ)": -1.01, "ωB97M-V": -0.98}, "agreement": "The slab's 5 methods with dispersion agree on the sign, and span 0.30 eV, or 34% of r²SCAN+rVV10's value."}], "structure": {"about": "The full layer as r²SCAN+rVV10 relaxed it, in Å, without the hydrogens on carbon. The vacuum lies along +z.", "cell_in_the_plane": [[11.05, 0.0], [-0.3, 10.82]], "molecules": ["Si 2.95 10.29 18.25; C -1.05 10.49 19.63; C 0.09 10.15 18.68; C 1.40 10.85 19.09; C 2.86 8.22 20.01; O 3.34 8.77 18.77; C 5.06 11.41 19.68; O 4.21 11.35 18.55", "Si 6.64 5.64 18.97; C 5.81 8.31 22.15; C 6.25 7.93 20.74; C 6.70 6.47 20.64; C 8.27 3.68 19.91; O 7.12 4.07 19.16; C 8.41 7.57 18.31; O 7.73 6.37 17.90", "Si 1.59 3.85 18.81; C 4.29 3.65 22.08; C 3.33 4.26 21.07; C 2.65 3.19 20.20; C 0.22 6.19 18.77; O 1.28 5.39 19.25; C -0.53 2.59 17.60; O 0.16 3.03 18.74"], "atoms_of_the_face_that_they_are_bonded_to": "Hf 7.37 6.75 15.42; Hf 4.98 1.29 16.22; O 3.05 10.44 16.66; O 2.37 3.69 17.38; O 5.16 5.59 18.38"}, "run_times": ["search for a layer's packing with the learned potential PET-MAD and D3(BJ), 5 runs (126 to 210 atoms): 486 to 1,765 s each on 32 vCPUs (AMD EPYC).", "r²SCAN+rVV10 relaxation, with the learned potential PET-MAD choosing the steps, 3 runs (105 to 145 atoms): 23 to 227 s each on 16 vCPUs (AMD EPYC).", "r²SCAN+rVV10 single point, with a search for lower electronic states, 7 runs (105 to 185 atoms): 104 to 229 s each on 16 vCPUs (AMD EPYC, Intel Xeon).", "anneals by molecular dynamics, and relaxations with a learned potential, and not DFT, 4 runs (125 to 185 atoms): 141 to 158 s each on one shared H100.", "r²SCAN+rVV10 start of a relaxation, with the learned potential PET-MAD choosing the steps, 20 runs (125 to 185 atoms): 61 to 224 s each on 16 vCPUs (AMD EPYC, Intel Xeon).", "r²SCAN+rVV10 relaxation of a molecule in the DFT code, with the learned potential PET-MAD choosing the steps, 2 runs (6 to 26 atoms): 32 to 137 s each on 8 vCPUs (Intel Xeon).", "r²SCAN+rVV10 single point of a molecule in the DFT code, with a search for lower electronic states, 2 runs (6 to 26 atoms): 30 to 79 s each on 8 vCPUs (AMD EPYC).", "search for a layer's weakest molecule with the learned potential PET-MAD and D3(BJ) (168 atoms): 93 s on 16 vCPUs (AMD EPYC).", "rev-vdW-DF2 single point, with a search for lower electronic states, 5 runs (105 to 185 atoms): 49 to 109 s each on 16 vCPUs (AMD EPYC).", "optB88-vdW single point, with a search for lower electronic states, 5 runs (105 to 185 atoms): 69 to 114 s each on 16 vCPUs (AMD EPYC).", "HSE06-D3(BJ) single point, with a search for lower electronic states, 5 runs (105 to 185 atoms): 19 to 21 s each on one H200.", "ωB97M-V single point, with a search for lower electronic states, 4 runs (105 to 185 atoms): 47 to 57 s each on one H200.", "ωB97M-V single point, with a search for lower electronic states (125 atoms): 49 s on one H100.", "rev-vdW-DF2 single point of a molecule in the DFT code, with a search for lower electronic states, 2 runs (6 to 26 atoms): 21 to 47 s each on 8 vCPUs (AMD EPYC).", "optB88-vdW single point of a molecule in the DFT code, with a search for lower electronic states, 2 runs (6 to 26 atoms): 21 to 48 s each on 8 vCPUs (AMD EPYC, Intel Xeon).", "HSE06-D3(BJ) single point of a molecule in the DFT code, with a search for lower electronic states (26 atoms): 10 s on one H200.", "ωB97M-V single point of a molecule in the DFT code, with a search for lower electronic states (26 atoms): 22 s on one H100.", "HSE06-D3(BJ) single point of a molecule in the DFT code, with a search for lower electronic states (6 atoms): 23 s on 8 vCPUs (AMD EPYC).", "ωB97M-V single point of a molecule in the DFT code, with a search for lower electronic states (6 atoms): 59 s on 8 vCPUs (AMD EPYC)."]}